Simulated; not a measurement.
{"formula": "BaLaCuSe3", "space_group": "Pnma", "property": "lattice thermal conductivity", "of": {"temperature_K": 300}, "method": {"name": "the phonons' Boltzmann equation with three-phonon, four-phonon and isotope scattering, and wave-like tunnelling between branches, on forces from r²SCAN+rVV10", "program": "The DFT code, phono3py 4.13 and FourPhonon 1.3, with our own scripts for the force constants", "known_error": "In our test of r²SCAN near 300 K on 44 crystals that are bonded in three dimensions, it lay typically 13% above single crystals' measured values and 50% above polycrystals', and one in ten was off by a factor of 2."}, "notes": ["The crystal is taken as perfectly ordered, and any mixing of its elements on one kind of site, as in a solid solution, would usually lower the conductivity, and greatly if their masses differ widely.", "The conductivity is a mean over directions, for the perfect lattice as it is at 0 K, whether or not that survives to this temperature.", "The force constants were fitted to the forces in 58 randomly displaced supercells, with Born charges found by perturbation theory with r²SCAN.", "The strongest bonds set the cubic forces' share, which says little of a loosely held atom.", "The carriers' medians are weighted by the heat that each mode carries, and that of the free path needn't be the product of the other two. These medians follow whichever modes still carry the heat, so more scattering can raise them.", "The carriers' speed along a direction is only its part that way, and the figures that name no direction are of the mean.", "Branches are counted from the lowest at each wavevector.", "The phonons' mesh has 325 wavevectors, and a listed mode's share of the heat is that of all its equivalent wavevectors together. The modes nearest Γ also stand for the longer waves that the mesh misses, so their shares, and those of the lowest frequencies, depend on the mesh.", "Tunnelling between branches is in the conductivity, and is left out of the shares of the heat and of the medians.", "An element's sites are numbered in the order in which the structure lists them.", "Wavevectors q are in the reciprocal axes of the conventional cell.", "The remaining notes are on the crystal's structure and ground state.", "r²SCAN+rVV10 puts Cu's and Ag's filled d levels too high, so such a compound's gap is typically 0.6 to 1.1 eV too narrow, and can close."], "values": {"conductivity_W_per_m_K": 1.5, "conductivity_by_axis_W_per_m_K": {"a": 1.2, "b": 2.2, "c": 1.0}, "isotopically_pure_conductivity_W_per_m_K": 1.5, "conductivity_in_100_nm_grains_W_per_m_K": 1.2, "conductivity_by_axis_within_one_100_nm_grain_W_per_m_K": {"a": 0.99, "b": 1.8, "c": 0.77}, "frequency_below_which_heat_is_carried_in_100_nm_grains_cm-1": {"50%": 43, "90%": 113}, "percent_of_heat_by_the_lowest_three_branches_in_100_nm_grains": 47, "lattice_thermal_diffusivity_mm2_per_s": 1.0, "isochoric_heat_capacity_MJ_per_m3_K": 1.46, "heat_carriers": {"median_free_path_nm": 19, "median_speed_km_per_s": 1.6, "median_lifetime_ps": 12, "percent_of_heat_capacity_that_carries_half_the_heat": 1.6}, "heat_carriers_along_the_best_direction": {"median_speed_km_per_s": 1.4, "median_lifetime_ps": 11, "percent_of_heat_capacity_that_carries_half_the_heat": 1.2}, "heat_carriers_along_the_worst_direction": {"median_speed_km_per_s": 1.5, "median_lifetime_ps": 15, "percent_of_heat_capacity_that_carries_half_the_heat": 0.35}, "frequency_below_which_heat_is_carried_cm-1": {"50%": 39, "90%": 107}, "percent_of_heat_by_frequency_cm-1": {"0 to 20": 16, "20 to 40": 35, "40 to 60": 28, "60 to 80": 4, "80 to 100": 4, "100 to 120": 7, "120 to 140": 2, "over 140": 4}, "percent_of_heat_by_branch": {"1": 20, "2": 17, "3": 18, "4": 8, "5": 5, "6": 4, "7 to 72": 29}, "modes_that_carry_the_most_heat": [{"branch": 3, "at": "q = (0, 0, 1/5)", "equivalent_wavevectors": 2, "frequency_cm-1": 15, "speed_km_per_s": 2.9, "lifetime_ps": 65, "percent_of_heat": 2.5}, {"branch": 3, "at": "q = (0, 1/13, 0)", "equivalent_wavevectors": 2, "frequency_cm-1": 24, "speed_km_per_s": 4.0, "lifetime_ps": 25, "percent_of_heat": 2.3}, {"branch": 3, "at": "q = (0, 1/13, 1/5)", "equivalent_wavevectors": 4, "frequency_cm-1": 30, "speed_km_per_s": 3.5, "lifetime_ps": 16, "percent_of_heat": 2.0}, {"branch": 4, "at": "q = (1/5, 1/13, 1/5)", "equivalent_wavevectors": 8, "frequency_cm-1": 36, "speed_km_per_s": 2.8, "lifetime_ps": 15, "percent_of_heat": 1.9}, {"branch": 1, "at": "q = (0, 1/13, 1/5)", "equivalent_wavevectors": 4, "frequency_cm-1": 14, "speed_km_per_s": 2.0, "lifetime_ps": 43, "percent_of_heat": 1.6}, {"branch": 3, "at": "q = (1/5, 0, 1/5)", "equivalent_wavevectors": 4, "frequency_cm-1": 27, "speed_km_per_s": 2.8, "lifetime_ps": 21, "percent_of_heat": 1.5}, {"branch": 2, "at": "q = (1/5, 0, 0)", "equivalent_wavevectors": 2, "frequency_cm-1": 13, "speed_km_per_s": 2.1, "lifetime_ps": 53, "percent_of_heat": 1.5}, {"branch": 1, "at": "q = (0, 1/13, 0)", "equivalent_wavevectors": 2, "frequency_cm-1": 13, "speed_km_per_s": 2.1, "lifetime_ps": 53, "percent_of_heat": 1.5}], "heat_capacity_weighted_anharmonic_linewidth_percent_of_frequency": 3.7, "cubic_forces_at_classical_thermal_displacements_percent_of_harmonic": 21, "four_phonon_percent_of_heat_carrying_phonons_scattering": 8, "tunnelling_percent_of_conductivity": 12}, "structure": {"cell": {"a": 11.218, "b": 4.275, "c": 13.792}, "sites": [["Ba", "4c", 0.2188, 0.25, 0.005], ["La", "4c", 0.4873, 0.25, 0.7655], ["Cu", "4c", 0.2623, 0.25, 0.2831], ["Se", "4c", 0.0965, 0.25, 0.399], ["Se", "4c", 0.2435, 0.25, 0.6821], ["Se", "4c", 0.4467, 0.25, 0.3795]], "relaxed_in": "r²SCAN+rVV10", "starting_structure": "a calculated one from the Materials Project"}, "ground_state": {"method": "r²SCAN+rVV10", "program": "dft", "energy_above_hull_meV_per_atom": 0, "magnetic_order": "none"}, "notes_on_the_results": {"notes": ["The conductivity would be 9% higher without four-phonon scattering, and unchanged in the relaxation-time approximation.", "Our own correction for the longest sound waves, which phono3py's mesh samples poorly, gives 9% of the conductivity.", "The grains' walls are taken to scatter every phonon. The conductivity in grains includes 0.18 W/(m K) of tunnelling, which was calculated again with the walls' scattering added to the modes' widths. The values by axis within one grain include tunnelling.", "Tunnelling isn't calculated again for the mean values without four-phonon scattering and with one isotope of each element, but is held at 0.18 W/(m K).", "By the fitted force constants, the lowest optical mode at Γ is 29 cm⁻¹, with 41% of its kinetic energy on Ba, 30% on Se (17% on Se1 and 13% on Se3) and 28% on La; and the lowest mode of the waves that double the cell, at q = (1/2, 0, 1/2), is 21 cm⁻¹, with 37% of its kinetic energy on Ba, 35% on Se (17% on Se3 and 10% on Se1) and 22% on La. Under 40 cm⁻¹ the fit can be off by tens of cm⁻¹, and can hide a weak instability. A mode can be low because its atoms are heavy, so these shares needn't show which atom is held most loosely.", "A separate calculation of its harmonic spectrum, by frozen waves, found no imaginary mode at its own wavevectors.", "The remaining notes are on the crystal's structure and ground state.", "An estimate puts this formula's other structure higher. It rests on a stored DFT result in the DFT code's r²SCAN, shifted by a fit to the scale of the DFT code's r²SCAN+rVV10. Only the shift depends on a structure that a learned potential relaxed."]}, "run_times": {"this_property": ["Drawing of randomly displaced supercells: 2 s on 4 vCPUs (AMD EPYC).", "r²SCAN+rVV10 single point, 62 runs: from 16 s (72 atoms, 4 k-points) to 1.8 min (120 atoms, 2×2×2 k-mesh) on 16 vCPUs (AMD EPYC), summing to 50 min.", "r²SCAN DFPT permittivity and Born charges with their ground state (24 atoms, 40 k-points, further k-points of its own for the field's response): 3.4 min on 16 vCPUs (AMD EPYC).", "phono3py and FourPhonon, phonon Boltzmann transport with three-phonon scattering and randomly sampled four-phonon processes, after a fit of force constants to given forces (24 atoms, 325 three-phonon q-points): 8.1 min on 16 vCPUs (AMD EPYC).", "Together these used 16 vCPU-hours."]}}